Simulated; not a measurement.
{"material": "amorphous As₃₁Sb₂₆S₂₅Se₁₈", "family": "infrared chalcogenide glasses", "design": {"base": "S", "second": "As", "second_percent": 31, "third": "Se", "third_percent": 18, "fourth": "Sb", "fourth_percent": 26}, "nominal_atomic_percent": {"As": 31.0, "S": 25.0, "Sb": 26.0, "Se": 18.0}, "method": "One cell of this glass, which learned potentials quenched from the melt and DFT then relaxed. One cell's values scatter about the glass's. The melts were cooled under a load, which was chosen to bring six trial glasses near their measured densities. So fast a quench leaves more disorder than a real glass has, and the composition may really crystallise or unmix. VASP then calculated the cells in r²SCAN+rVV10 at one k-point, without spin. A cell counts as relaxed if no force is over 0.15 eV/Å. A learned potential proposes how the ions follow a strain or a field, and directions in which it slides are pinned. That can leave one cell's modulus a fifth too high. The moduli are Voigt's averages, an upper bound. Neighbours are counted within 0.4 Å of the sum of their covalent radii but not across four-membered rings, and their means are over the atoms. The mean bond length averages each kind of bond's median. The formation energy is from the elements' crystals and molecules, whose runs had their own cutoff and k-meshes, with no correction. The electrons' responses are plain r²SCAN's. The spectrum is of independent electrons on a finer mesh, with the empty bands raised by HSE06's shift. Tauc's line is fitted where α is 100,000 to 400,000 per cm. The index is at 1550 nm, from that spectrum alone. The index leaves out the defects' absorption, below the Tauc gap or under 0.25 eV in r²SCAN. A nearly gapless cell's index can be a fifth from the others'.", "check_against_measurements": {"summary": "Against measurements on chalcogenide films and glasses, this method's mean error, and its root-mean-square error in a change, were: density 3% low and 4% (32 cases, and 1 with no value); Young's modulus 14% low and 20% (32 cases); index 7% high and 11% (18 cases); dielectric constant κ 4% high and 24% (8 cases, and 2 with no value); Tauc gap 22% low and 29% (27 cases). Over amorphous materials of all sorts, they were 1% high and 2% for 50 bond lengths, and 1% high and 13% for 53 coordination numbers. Between like materials the Tauc gap did no better than predicting no change. There were too few cases to judge dielectric constant κ. No formation energy or thermal conductivity was compared.", "properties": {"density": {"bar": "met", "least_change_taken_as_resolved": "10%"}, "Young's modulus": {"bar": "missed, with an error in a change of 20%, against a bar of 13% and 44% for predicting no change", "least_change_taken_as_resolved": "22%"}, "refractive index": {"bar": "missed, with an error in a change of 11%, against a bar of 3.5% and 22% for predicting no change", "least_change_taken_as_resolved": "13%"}, "mean bond length": {"bar": "missed, with an error in a change of 2.7% among films, against a bar of 2% and 22% for predicting no change", "least_change_taken_as_resolved": "4%"}, "mean coordination number": {"bar": "missed, with an error in a change of 13% (15% among films), against a bar of 10% and 69% for predicting no change", "least_change_taken_as_resolved": "17%"}}, "failed": {"Tauc gap, between like materials": "an error in a change of 29%, against a bar of 9% and 24% for predicting no change"}}, "atoms_in_the_cell": {"As": 32, "S": 25, "Sb": 26, "Se": 18}, "density_g_per_cm3": 4.582, "youngs_modulus_gpa": 18.678, "mean_coordination": 2.574, "mean_bond_length_angstrom": 2.515, "formation_energy_ev_per_atom": -0.069, "refractive_index": 3.269, "tauc_gap_ev": 1.134, "bulk_modulus_gpa": 17.08, "shear_modulus_gpa": 7.087, "hse06_gap_between_levels_at_gamma_ev": 1.196, "failures": ["It gave no response to a field. Its Born charges missed their sum rule by over 0.1 e an atom, as a stalled run's can, and it is left out."], "structure_from_the_learned_potential": {"cubic_cell_side_angstrom": 14.058, "positions_angstrom": {"As": [[9.977, 11.15, 11.702], [3.808, 3.936, 8.044], [3.769, 10.288, 5.167], [3.844, 4.949, 5.693], [10.872, 5.849, 0.61], [5.326, 12.716, 7.77], [5.45, 6.837, 5.846], [11.047, 9.591, 0.221], [4.115, 8.594, 6.975], [11.018, 9.834, 9.925], [7.493, 14.01, 11.38], [9.764, 13.387, 10.644], [9.726, 2.855, 12.393], [3.167, 12.107, 6.735], [7.641, 1.756, 13.056], [13.224, 10.378, 1.091], [5.065, 12.381, 2.428], [2.039, 7.295, 6.547], [7.539, 4.328, 1.022], [2.539, 7.499, 4.119], [8.096, 6.008, 2.702], [11.832, 7.559, 13.125], [11.812, 6.249, 9.567], [10.851, 13.893, 8.348], [9.003, 5.061, 13.262], [6.105, 0.518, 6.292], [1.469, 9.731, 4.379], [10.401, 7.737, 11.087], [12.303, 10.498, 3.441], [9.536, 7.045, 7.038], [11.726, 0.428, 11.775], [13.103, 12.77, 0.517]], "S": [[2.821, 1.785, 6.159], [6.395, 7.912, 0.135], [12.56, 0.649, 9.675], [7.033, 8.282, 8.902], [2.011, 10.188, 13.046], [12.788, 6.71, 3.755], [4.323, 5.782, 1.805], [1.594, 4.188, 8.436], [2.649, 0.903, 9.584], [11.116, 12.393, 3.57], [11.394, 8.337, 7.197], [9.544, 12.687, 0.222], [12.744, 12.47, 12.34], [1.417, 1.126, 1.669], [8.227, 2.452, 4.069], [8.677, 11.18, 7.813], [0.498, 7.436, 0.933], [5.273, 3.591, 4.642], [4.193, 12.293, 11.085], [10.622, 1.587, 1.449], [7.834, 1.212, 7.61], [2.599, 9.418, 9.513], [0.206, 13.209, 5.47], [12.146, 4.466, 10.846], [8.637, 8.146, 5.373]], "Sb": [[12.994, 5.79, 6.023], [10.352, 10.423, 6.208], [6.865, 1.98, 9.724], [13.987, 5.083, 12.415], [7.502, 4.628, 4.92], [5.492, 5.654, 13.682], [2.915, 2.729, 11.234], [7.989, 10.761, 0.39], [0.849, 5.857, 2.806], [5.924, 7.578, 2.624], [3.536, 2.262, 1.232], [0.668, 2.248, 7.173], [6.591, 5.989, 8.169], [8.413, 0.511, 1.321], [1.757, 13.113, 0.304], [2.78, 8.235, 0.457], [6.784, 11.084, 6.236], [3.925, 9.898, 11.513], [12.827, 0.093, 3.679], [10.523, 3.049, 3.493], [13.446, 9.667, 11.088], [10.31, 8.704, 2.734], [0.922, 11.173, 9.074], [2.485, 13.819, 4.724], [1.911, 13.114, 11.046], [7.629, 7.938, 11.244]], "Se": [[2.736, 11.653, 2.287], [10.529, 4.914, 6.212], [0.624, 2.538, 12.375], [7.624, 10.56, 11.22], [7.467, 13.193, 4.849], [11.265, 1.313, 5.315], [8.174, 10.251, 2.95], [5.746, 12.127, 0.159], [5.094, 0.757, 2.685], [12.625, 4.221, 0.422], [4.302, 5.882, 9.378], [0.039, 3.667, 5.025], [9.105, 3.264, 10.085], [13.919, 7.36, 9.846], [3.115, 6.781, 12.457], [4.168, 1.211, 12.999], [0.474, 9.114, 6.485], [12.036, 11.923, 7.738]]}}, "structure_relaxed_by_dft": {"cubic_cell_side_angstrom": 14.132, "positions_angstrom": {"As": [[10.39, 10.984, 12.104], [3.915, 3.972, 7.998], [3.862, 10.385, 5.18], [3.899, 5.111, 5.707], [10.916, 5.782, 0.599], [5.317, 12.989, 7.794], [5.545, 6.951, 5.836], [10.865, 9.48, 0.066], [4.148, 8.686, 6.98], [11.234, 9.763, 10.147], [7.684, 14.014, 11.382], [9.94, 13.321, 10.617], [9.812, 2.846, 12.394], [3.189, 12.155, 6.809], [7.713, 1.698, 13.047], [12.983, 10.319, 1.113], [5.04, 12.555, 2.411], [2.055, 7.388, 6.528], [7.479, 4.293, 0.902], [2.566, 7.585, 4.093], [8.029, 5.987, 2.564], [11.92, 7.482, 13.194], [12.053, 6.221, 9.51], [10.991, 0.266, 8.597], [9.038, 5.048, 13.27], [6.184, 0.597, 6.206], [1.534, 9.854, 4.351], [10.615, 7.605, 11.091], [12.206, 10.455, 3.539], [9.761, 7.243, 7.066], [11.703, 0.311, 11.98], [12.909, 12.738, 0.653]], "S": [[2.825, 1.806, 6.192], [6.334, 7.87, 14.119], [12.718, 0.79, 10.009], [7.075, 8.396, 9.013], [2.194, 10.357, 13.116], [12.823, 6.764, 3.729], [4.25, 5.746, 1.679], [1.715, 4.226, 8.502], [2.561, 0.875, 9.642], [11.112, 12.415, 3.669], [11.59, 8.542, 7.202], [9.529, 12.607, 0.335], [12.856, 12.436, 12.5], [1.276, 1.159, 1.785], [8.173, 2.441, 3.973], [8.68, 11.392, 8.101], [0.434, 7.515, 0.889], [5.177, 3.686, 4.522], [4.294, 12.283, 10.962], [10.619, 1.532, 1.42], [7.901, 1.303, 7.577], [2.605, 9.467, 9.509], [0.173, 13.278, 5.549], [12.405, 4.366, 10.694], [8.785, 8.287, 5.341]], "Sb": [[13.085, 5.874, 6.006], [10.454, 10.839, 6.504], [6.954, 1.908, 9.757], [14.083, 5.133, 12.399], [7.436, 4.63, 4.806], [5.444, 5.593, 13.633], [3.042, 2.656, 11.286], [7.884, 10.748, 0.503], [0.829, 5.959, 2.771], [5.827, 7.534, 2.461], [3.386, 2.253, 1.144], [0.71, 2.306, 7.254], [6.699, 6.13, 8.139], [8.388, 0.463, 1.258], [1.527, 13.212, 0.434], [2.744, 8.29, 0.358], [6.835, 11.223, 6.451], [4.01, 9.901, 11.482], [12.841, 0.067, 3.768], [10.494, 2.991, 3.425], [13.702, 9.577, 11.197], [10.018, 8.728, 3.091], [0.897, 11.214, 9.155], [2.469, 13.862, 4.803], [2.01, 13.11, 11.131], [7.828, 7.801, 11.273]], "Se": [[2.724, 11.778, 2.296], [10.584, 5.097, 6.223], [0.855, 2.664, 12.635], [8.002, 10.374, 11.609], [7.553, 13.205, 4.912], [11.209, 1.322, 5.315], [7.976, 10.341, 3.149], [5.792, 12.328, 0.148], [5.009, 0.84, 2.67], [12.675, 4.187, 0.309], [4.434, 5.895, 9.369], [0.025, 3.705, 5.087], [9.146, 3.297, 10.089], [0.033, 7.33, 9.812], [3.017, 6.899, 12.4], [4.095, 1.016, 13.091], [0.53, 9.253, 6.445], [12.1, 12.28, 7.982]]}}, "run_times": ["melt and quench on a learned NEP in LAMMPS, and an anneal on PET-MAD-S 1.6, 6 runs (99 to 101 atoms): 1,180 to 1,741 s each on 4 vCPUs (AMD EPYC).", "r²SCAN+rVV10 relaxation in VASP, 6 runs (99 to 101 atoms): 546 to 2,107 s each on 16 vCPUs (AMD EPYC).", "r²SCAN response to a field in VASP, 3 runs (99 to 101 atoms): 2,038 to 9,328 s each on 16 vCPUs (AMD EPYC, Intel Xeon).", "r²SCAN+rVV10 force constants in VASP, with no result: 247 s on 16 vCPUs (AMD EPYC).", "r²SCAN+rVV10 elastic constants in VASP, with no result: 228 s on 16 vCPUs (AMD EPYC).", "HSE06 levels in VASP, 4 runs (99 to 101 atoms): 142 to 198 s each on 16 vCPUs (AMD EPYC).", "r²SCAN optical spectrum in VASP, 4 runs (99 to 101 atoms): 413 to 1,101 s each on 16 vCPUs (AMD EPYC, Intel Xeon).", "r²SCAN+rVV10 elastic constants in VASP, 5 runs (99 to 101 atoms): 720 to 1,251 s each on 16 vCPUs (AMD EPYC, Intel Xeon).", "r²SCAN response to a field in VASP, with no result: 101 s on 16 vCPUs (AMD EPYC).", "r²SCAN+rVV10 force constants in VASP (101 atoms): 829 s on 16 vCPUs (AMD EPYC)."]}